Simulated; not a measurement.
{"formula": "Sc5AsSe4", "space_group": "Immm", "property": "surface energy and work function", "of": {"face": "(1 0 5)", "termination": "Sc5AsSe4, with Sc5AsSe4 at 2.73 Å beneath it as cut"}, "method": {"name": "r²SCAN on a slab", "program": "dft", "known_error": "In our r²SCAN tests, work functions were 0.2 eV too low on average and up to 0.7 (37 faces of 16 crystals), and five elements' mean surface energies within 21% of measurement; compounds' are untested."}, "notes": ["The surface stress is rough: in our test on one face of a metal, it went from 0.8 to 1.9 N/m with the mesh and the thickness.", "The cut breaks 10.7 Sc–Se (2.73 to 2.78 Å), 2.7 Sc–As (2.67 Å) and 1.3 Sc–Sc (3.70 Å) bonds per nm², for the two new faces together.", "The slab is bare and stoichiometric. A learned potential (PET-OMat) chose its cut and starting positions, from which r²SCAN relaxed it. A reconstruction may have been missed, and no other thickness was tried."], "values": {"surface_energy_J_per_m2": 0.53, "work_function_eV": 3.15, "tensile_surface_stress_averaged_over_directions_N_per_m": 2.4, "outer_atoms_move_out_from_slab_middle_A": {"Sc": {"least": -0.26, "greatest": -0.15}, "Se": {"least": 0.14, "greatest": 0.3}, "As": 0.2}}, "structure": {"cell": {"a": 3.865, "b": 5.454, "c": 19.349}, "sites": [["Sc", "2a", 0, 0, 0], ["Sc", "4i", 0, 0, 0.2013], ["Sc", "4i", 0, 0, 0.4045], ["As", "2d", 0.5, 0, 0.5], ["Se", "4j", 0.5, 0, 0.1011], ["Se", "4j", 0.5, 0, 0.3011]], "relaxed_in": "r²SCAN", "starting_structure": "a calculated one from the Alexandria database", "slab": {"atoms": 40, "thickness_A": 10.9, "surface_cell": {"a": 5.45, "b": 13.94, "gamma": 101.3}}}, "ground_state": {"method": "r²SCAN", "program": "dft", "energy_above_hull_meV_per_atom": 20, "magnetic_order": "none"}, "run_times": {"this_property": ["The learned potential PET-OMat, first guess at the structure, which DFT may not use (10 atoms): 12 s on 4 vCPUs (AMD EPYC).", "The learned potential PET-OMat, screening and relaxations of candidate slabs, 3 runs (at most 112 atoms): from 40 s (1 face) to 2.6 min (14 faces) on 16 vCPUs, summing to 4.1 min.", "r²SCAN relaxation in a fixed cell (40 atoms, 21 k-points, cell with vacuum, 5 steps): 40 s on 16 vCPUs (AMD EPYC).", "r²SCAN single point (40 atoms, 40 k-points, cell with vacuum): 4 s on one H100 GPU.", "r²SCAN single point (10 atoms, 960 k-points): 24 s on 16 vCPUs (AMD EPYC).", "r²SCAN relaxation in a fixed cell, 5 runs (cell with vacuum): from 24 s (20 atoms, 70 k-points, 4 steps) to 2.1 min (60 atoms, 20 k-points, 5 steps) on 16 vCPUs (AMD EPYC), summing to 5.4 min.", "r²SCAN single point, 9 runs: from 26 s (20 atoms, 140 k-points, cell with vacuum) to 2.4 min (60 atoms, 42 k-points, cell with vacuum) on 16 vCPUs (AMD EPYC), summing to 9.4 min.", "Together these used 5.3 vCPU-hours and 4 s of an H100.", "These runs were for 6 cuts of its faces together."]}}